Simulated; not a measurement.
{"formula": "ScTaRu2", "space_group": "P4/mmm", "property": "Mössbauer parameters", "of": {"nucleus": "99Ru"}, "method": {"name": "r²SCAN", "program": "dft", "known_error": "In our tests its isomer shifts missed 11 measured ones by 0.06 mm/s on average, of a range of 1.9."}, "notes": ["The parameters are for atoms at rest. Velocities are for the γ ray of 89.4 keV. The coupling is eQVzz, for the excited level's tabulated quadrupole moment Q of +231 mb (Stone, IAEA, INDC(NDS)-0833, 2021).", "The isomer shift is against Ru metal, from the density at the nucleus by a straight line that is fitted to the measured shifts of 11 sites. Four of those are complex ions, which we calculated in salts of our own choice. We haven't compared this nucleus's calculated couplings with measured ones.", "Spin–orbit coupling is left out, which can move the gradients at and beside Ta. In our tests it moved some heavy elements' by next to nothing, and Bi's in Bi₂Se₃ by over half."], "values": {"sites": {"Ru": {"isomer_shift_mm_per_s": -0.06, "quadrupole_coupling_mm_per_s": 0.05, "Vzz_1e21_V_per_m2": 0.64, "asymmetry": 0, "Vzz_axis": "along c"}}}, "structure": {"cell": {"a": 3.165, "c": 6.397}, "sites": [["Sc", "1a", 0, 0, 0], ["Ta", "1b", 0, 0, 0.5], ["Ru", "2h", 0.5, 0.5, 0.2623]], "relaxed_in": "r²SCAN", "starting_structure": "a calculated one from the Open Quantum Materials Database"}, "ground_state": {"method": "r²SCAN", "program": "dft", "energy_above_hull_meV_per_atom": 0, "magnetic_order": "none"}, "notes_on_the_results": {"notes": ["By Löwdin's projections, Ru's d orbitals hold 7.43 electrons, and dxy + dx²−y² − (dxz + dyz)/2 − dz² is −0.01, with z along the axis of Vzz. These counts move charge from anions to cations, so they compare only between sites with like neighbours, and to about 0.03 electron. A positive imbalance makes Vzz more positive, but uneven p orbitals, which aren't counted, often outweigh it."]}, "run_times": {"this_property": ["r²SCAN single point with electric field gradients (4 atoms, 15,000 k-points): 14 s on 16 vCPUs (AMD EPYC).", "r²SCAN single point with electric field gradients (4 atoms, 5,832 k-points): 23 s on 4 vCPUs (AMD EPYC).", "r²SCAN single point (4 atoms, 3,150 k-points): 19 s on 4 vCPUs (AMD EPYC).", "Together these used 6.5 vCPU-minutes."]}}